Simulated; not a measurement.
{"material": "amorphous B₅₃Si₄₇ at 2.061 g/cm³", "family": "covalent amorphous films", "design": {"base": "Si", "second": "B", "second_percent": 53, "third": null, "third_percent": 0, "fourth": null, "fourth_percent": 0, "packing": 87}, "nominal_atomic_percent": {"B": 53.0, "Si": 47.0}, "method": "One cell of this glass, which learned potentials quenched from the melt and DFT then relaxed. One cell's values scatter about the glass's. Springs hindered gas molecules from forming while it was hot, and where there is Si they also hinder any O from bonding to C or H. The density is an input. So fast a quench leaves far more dangling bonds than a real film has, and the composition may really crystallise or unmix. VASP then calculated the cells in r²SCAN+rVV10 at one k-point, without spin. A cell counts as relaxed if no force is over 0.15 eV/Å. A learned potential proposes how the ions follow a strain or a field, and directions in which it slides are pinned. That can leave one cell's modulus a fifth too high. The moduli are Voigt's averages, an upper bound. Neighbours are counted within 0.4 Å of the sum of their covalent radii but not across four-membered rings, and their means are over the atoms other than hydrogen. The mean bond length averages each kind of bond's median, and leaves out bonds to hydrogen. The formation energy is from the elements' crystals and molecules, whose runs had their own cutoff and k-meshes, with no correction. The electrons' responses are plain r²SCAN's. The spectrum is of independent electrons on a finer mesh, with the empty bands raised by HSE06's shift. The index is at 633 nm, from ε∞ in a finite field, with that spectrum's dispersion. A defect's absorption can pull a cell's index below √ε∞.", "check_against_measurements": {"summary": "Against measurements on deposited films, at their measured densities, this method's mean error, and its root-mean-square error in a change, were: Young's modulus 15% high and 31% (9 cases, and 4 with no value); index 31% high and 76% (10 cases, and 7 with no value); dielectric constant κ 4% low and 23% (13 cases, and 1 with no value). Over amorphous materials of all sorts, they were 1% high and 2% for 50 bond lengths, and 1% high and 13% for 53 coordination numbers. The index did no better than predicting no change. No formation energy or thermal conductivity was compared.", "properties": {"Young's modulus": {"bar": "missed, with an error in a change of 31%, against a bar of 22% and 143% for predicting no change", "least_change_taken_as_resolved": "37%"}, "dielectric constant κ": {"bar": "missed, with an error in a change of 23%, against a bar of 15% and 40% for predicting no change", "least_change_taken_as_resolved": "27%"}, "mean bond length": {"bar": "missed, with an error in a change of 2.7% among films, against a bar of 2% and 22% for predicting no change", "least_change_taken_as_resolved": "4%"}, "mean coordination number": {"bar": "missed, with an error in a change of 13% (15% among films), against a bar of 10% and 69% for predicting no change", "least_change_taken_as_resolved": "17%"}}, "failed": {"refractive index": "an error in a change of 76%, against a bar of 3.5% and 18% for predicting no change"}}, "atoms_in_the_cell": {"B": 52, "Si": 46}, "density_g_per_cm3": 2.061, "youngs_modulus_gpa": 130.105, "mean_coordination": 4.939, "mean_bond_length_angstrom": 2.025, "formation_energy_ev_per_atom": 0.318, "pressure_gpa": -4.829, "bulk_modulus_gpa": 72.915, "shear_modulus_gpa": 54.093, "failures": [], "structure_from_the_learned_potential": {"cubic_cell_side_angstrom": 11.431, "positions_angstrom": {"B": [[8.248, 5.173, 5.132], [7.133, 2.306, 5.243], [1.404, 11.16, 6.146], [2.374, 1.021, 5.526], [8.002, 3.625, 5.906], [4.513, 4.344, 5.316], [7.187, 5.105, 6.592], [10.171, 0.404, 5.055], [9.42, 5.045, 0.383], [1.119, 1.366, 6.826], [6.33, 2.645, 3.69], [4.987, 3.791, 3.724], [11.174, 11.321, 3.595], [11.159, 0.281, 6.52], [0.11, 5.539, 7.98], [10.978, 4.333, 11.415], [0.56, 3.792, 1.224], [9.91, 6.412, 7.403], [6.546, 4.173, 2.858], [0.936, 7.016, 4.843], [10.594, 7.219, 4.548], [0.722, 1.25, 3.108], [5.296, 2.603, 5.087], [9.701, 5.989, 5.495], [5.414, 5.61, 4.277], [1.156, 5.697, 6.27], [11.043, 1.966, 5.728], [10.584, 1.558, 3.846], [1.488, 2.562, 5.586], [1.74, 7.557, 6.341], [3.401, 8.228, 6.432], [4.48, 9.556, 3.858], [10.233, 4.031, 1.564], [11.301, 5.655, 4.855], [7.096, 10.231, 5.053], [7.881, 3.635, 4.03], [5.502, 5.583, 6.171], [11.366, 7.168, 8.659], [9.578, 7.671, 6.03], [1.515, 11.382, 4.231], [5.316, 10.432, 5.182], [1.428, 6.667, 7.856], [0.038, 10.595, 5.168], [7.24, 5.475, 3.687], [4.562, 8.839, 5.395], [10.322, 8.173, 7.614], [0.439, 2.643, 4.173], [10.794, 5.066, 6.501], [6.118, 9.21, 6.08], [0.738, 8.324, 7.671], [6.82, 6.178, 5.212], [2.023, 1.954, 4.051]], "Si": [[3.279, 3.252, 2.917], [8.783, 9.188, 8.619], [9.512, 2.898, 9.048], [8.443, 8.919, 11.081], [1.613, 2.117, 8.734], [7.886, 1.571, 1.195], [10.589, 10.172, 1.995], [2.65, 6.441, 11.232], [5.974, 1.097, 2.385], [7.542, 3.928, 0.871], [11.364, 8.701, 5.737], [9.246, 2.667, 2.841], [11.405, 4.333, 3.248], [10.067, 0.776, 9.937], [3.412, 3.669, 8.24], [9.884, 7.034, 0.55], [5.757, 3.593, 6.865], [2.947, 10.546, 3.099], [7.69, 8.176, 5.302], [0.724, 9.747, 0.136], [4.36, 7.295, 3.534], [9.941, 7.951, 2.733], [1.243, 1.819, 1.195], [4.316, 7.744, 1.129], [4.372, 0.841, 5.417], [8.245, 4.604, 10.136], [0.381, 7.532, 10.662], [3.605, 1.116, 1.932], [9.092, 11.128, 0.374], [0.125, 4.0, 9.411], [2.181, 9.587, 7.206], [3.075, 5.937, 8.928], [6.243, 10.316, 3.149], [6.567, 8.597, 1.286], [8.171, 0.404, 5.642], [9.513, 11.347, 7.773], [7.686, 7.314, 2.953], [9.831, 3.275, 6.692], [2.069, 7.033, 3.151], [8.047, 6.027, 8.151], [2.132, 5.001, 1.719], [0.911, 0.617, 10.582], [2.555, 4.203, 6.099], [4.629, 6.969, 7.452], [6.763, 8.202, 7.762], [2.338, 8.92, 1.608]]}}, "structure_relaxed_by_dft": {"cubic_cell_side_angstrom": 11.431, "positions_angstrom": {"B": [[8.244, 5.165, 5.109], [7.16, 2.293, 5.21], [1.417, 11.155, 6.159], [2.384, 1.025, 5.533], [8.044, 3.607, 5.85], [4.45, 4.428, 5.246], [7.16, 5.112, 6.553], [10.177, 0.395, 5.055], [9.353, 4.944, 0.395], [1.144, 1.371, 6.836], [6.292, 2.633, 3.674], [4.969, 3.783, 3.699], [11.19, 11.303, 3.62], [11.173, 0.284, 6.541], [0.07, 5.55, 8.011], [10.97, 4.359, 0.033], [0.544, 3.852, 1.293], [9.891, 6.381, 7.41], [6.549, 4.148, 2.817], [0.951, 7.029, 4.853], [10.565, 7.217, 4.572], [0.744, 1.235, 3.139], [5.285, 2.628, 5.064], [9.697, 5.974, 5.476], [5.395, 5.628, 4.21], [1.161, 5.721, 6.273], [11.066, 1.951, 5.754], [10.583, 1.55, 3.845], [1.497, 2.566, 5.608], [1.766, 7.53, 6.348], [3.403, 8.245, 6.457], [4.486, 9.417, 3.872], [10.222, 4.005, 1.591], [11.292, 5.663, 4.863], [7.156, 10.191, 5.023], [7.882, 3.646, 3.986], [5.471, 5.634, 6.122], [11.42, 7.2, 8.715], [9.585, 7.662, 6.094], [1.506, 11.366, 4.263], [5.365, 10.396, 5.066], [1.436, 6.656, 7.9], [0.036, 10.59, 5.209], [7.24, 5.463, 3.634], [4.546, 8.938, 5.509], [10.313, 8.128, 7.673], [0.435, 2.631, 4.205], [10.782, 5.063, 6.526], [6.182, 9.316, 6.145], [0.782, 8.312, 7.711], [6.83, 6.201, 5.162], [2.018, 1.988, 4.067]], "Si": [[3.268, 3.214, 2.874], [8.813, 9.187, 8.664], [9.439, 2.919, 9.036], [8.452, 8.892, 11.08], [1.608, 2.124, 8.746], [7.877, 1.607, 1.133], [10.576, 10.183, 2.008], [2.706, 6.441, 11.227], [6.015, 1.051, 2.363], [7.402, 3.934, 0.8], [11.372, 8.69, 5.756], [9.261, 2.634, 2.808], [0.01, 4.336, 3.291], [10.076, 0.81, 9.994], [3.41, 3.691, 8.241], [9.918, 6.953, 0.551], [5.651, 3.661, 6.838], [2.948, 10.486, 3.158], [7.698, 8.148, 5.384], [0.719, 9.781, 0.159], [4.339, 7.282, 3.405], [9.957, 7.94, 2.73], [1.224, 1.835, 1.253], [4.31, 7.772, 1.048], [4.363, 0.839, 5.218], [8.084, 4.6, 10.12], [0.431, 7.536, 10.71], [3.68, 1.024, 1.957], [9.078, 11.128, 0.398], [0.061, 4.014, 9.434], [2.198, 9.607, 7.235], [3.106, 5.926, 8.952], [6.287, 10.258, 3.122], [6.576, 8.607, 1.238], [8.208, 0.398, 5.622], [9.523, 11.373, 7.799], [7.728, 7.276, 2.871], [9.844, 3.267, 6.685], [2.035, 7.057, 3.126], [8.013, 6.034, 8.14], [2.142, 5.016, 1.721], [0.928, 0.664, 10.609], [2.547, 4.224, 6.083], [4.621, 6.979, 7.467], [6.724, 8.238, 7.81], [2.349, 8.96, 1.59]]}}, "run_times": ["melt and quenches on learned NEPs in LAMMPS, and an anneal on PET-MAD-S 1.6, 6 runs (98 to 102 atoms): 4,674 to 7,760 s each on 4 vCPUs (AMD EPYC).", "r²SCAN+rVV10 relaxation in VASP, 6 runs (98 to 102 atoms): 407 to 1,359 s each on 16 vCPUs (AMD EPYC, Intel Xeon).", "r²SCAN response to a field in VASP, 3 runs (98 to 102 atoms): 1,373 to 1,684 s each on 16 vCPUs (AMD EPYC).", "r²SCAN+rVV10 force constants in VASP, 3 runs (98 to 102 atoms): 417 to 725 s each on 16 vCPUs (AMD EPYC).", "r²SCAN+rVV10 elastic constants in VASP, 6 runs (98 to 102 atoms): 699 to 1,069 s each on 16 vCPUs (AMD EPYC).", "HSE06 levels in VASP, 4 runs (98 to 102 atoms): 65 to 90 s each on 16 vCPUs (AMD EPYC, Intel Xeon).", "r²SCAN optical spectrum in VASP, 4 runs (98 to 102 atoms): 278 to 371 s each on 16 vCPUs (AMD EPYC).", "r²SCAN response to a field in VASP, with no result: 68 s on 16 vCPUs (AMD EPYC)."]}